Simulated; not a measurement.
{"formula": "Li4UO5", "space_group": "I4/m", "property": "elastic stiffness", "method": {"name": "r²SCAN, from the stresses under strains of about 1% with the atoms relaxed, at 0 K", "program": "dft", "known_error": "In our tests of r²SCAN on semiconductors and insulators without moments, the bulk modulus was typically 6% from the measured one (167 crystals), and the shear modulus 4%, mostly too high (57)."}, "notes": ["The constants are the independent ones, in Voigt's notation, with x along a and y in the plane of a and b.", "The first three moduli are a polycrystal's, as Hill's means of Reuss's and Voigt's bounds, and they give the sound speeds and the Debye temperature. The hydrostatic bulk modulus is a single crystal's, in the limit of zero pressure. The minimum conductivity is Cahill's estimate of what vibrations alone would carry in the same solid fully disordered, at high temperature, and isn't the crystal's.", "An elastically stable crystal can still have unstable vibrations.", "The values leave out spin–orbit coupling.", "The remaining notes are on the crystal's structure and ground state.", "Where empty 5f levels set the gap, that in r²SCAN can be far narrower than a hybrid functional's, and we haven't tested it against measurement.", "With spin–orbit coupling a gap in r²SCAN is usually too narrow, so it needn't be nearer the real one than the gap without."], "caution": "The crystal's structure or ground state is in some doubt; see the notes after the results.", "structure": {"cell": {"a": 6.689, "c": 4.44}, "sites": [["Li", "8h", 0.1854, 0.4191, 0], ["U", "2a", 0, 0, 0], ["O", "2b", 0, 0, 0.5], ["O", "8h", 0.0868, 0.7112, 0]], "relaxed_in": "r²SCAN", "starting_structure": "a calculated one from the Materials Project"}, "values": {"bulk_modulus_GPa": 87.6, "shear_modulus_GPa": 55.5, "young_modulus_GPa": 137, "poisson_ratio": 0.24, "elastically_stable": true, "elastic_constants_GPa": {"C11": 150, "C12": 41.9, "C13": 54.1, "C33": 198, "C44": 63.6, "C66": 51.6, "C16": -24.2}, "density_g_per_cm3": 5.78, "hydrostatic_bulk_modulus_GPa": 86.5, "bulk_modulus_bounds_GPa": [86.5, 88.7], "shear_modulus_bounds_GPa": [52.0, 58.9], "universal_anisotropy_index": 0.69, "bulk_over_shear_modulus": 1.58, "young_moduli_along_x_y_z_GPa": [112, 112, 168], "linear_compressibilities_along_x_y_z_per_TPa": [4.49, 4.49, 2.59], "longitudinal_sound_speed_km_per_s": 5.29, "transverse_sound_speed_km_per_s": 3.1, "mean_sound_speed_km_per_s": 3.43, "debye_temperature_K": 476, "minimum_lattice_thermal_conductivity_W_per_m_K": 1.4}, "ground_state": {"method": "r²SCAN", "program": "dft", "energy_above_hull_meV_per_atom": 0, "magnetic_order": "none"}, "notes_on_the_results": {"notes": ["The remaining notes are on the crystal's structure and ground state.", "Learned potentials relaxed some other structures of this formula and put them higher, and DFT didn't calculate them, so one may still be lower."]}, "run_times": {"this_property": ["r²SCAN relaxation in a fixed cell for the elastic constants, 4 runs (10 atoms, 180 k-points): from 9 s (6 steps) to 17 s (5 steps) on 16 vCPUs (AMD EPYC), summing to 48 s.", "r²SCAN relaxation in a fixed cell for the elastic constants (10 atoms, 180 k-points, 3 steps): 14 s on 4 vCPUs (Intel Xeon Platinum 8375C).", "Together these used 14 vCPU-minutes."]}}